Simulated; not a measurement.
{"formula": "Na2CuAlP2", "space_group": "Ibam", "property": "electric field gradients and quadrupole couplings", "method": {"name": "r²SCAN", "program": "dft", "known_error": "In our tests on 74 crystals, 83 quadrupole couplings of various elements lay typically 10% from the measured ones, and within 25% four times in five, though small ones can be far off."}, "notes": ["The gradients are for atoms at rest. Vzz is the tensor's principal value of largest size. A coupling is the size of eQVzz/h, for the isotope's tabulated quadrupole moment Q (Stone, IAEA, INDC(NDS)-0833, 2021).", "The remaining notes are on the crystal's structure and ground state.", "The gap in r²SCAN is typically 20 to 30% too narrow, by our tests."], "caution": "Some of these results are doubtful; see the notes after them.", "structure": {"cell": {"a": 5.48, "b": 13.667, "c": 5.753}, "sites": [["Na", "8j", 0.2295, 0.1781, 0], ["Cu", "4a", 0, 0, 0.25], ["Al", "4b", 0.5, 0, 0.25], ["P", "8j", 0.2373, 0.3968, 0]], "relaxed_in": "r²SCAN", "starting_structure": "a calculated one from the Alexandria database"}, "values": {"sites": {"Na": {"Vzz_1e21_V_per_m2": 0.44, "asymmetry": 0.61, "isotope": "23Na", "quadrupole_coupling_size_MHz": 1.1, "highest_NQR_line_MHz": 0.582}, "Cu": {"Vzz_1e21_V_per_m2": -0.53, "asymmetry": 0.72, "Vzz_axis": "along c", "isotope": "63Cu", "quadrupole_coupling_size_MHz": 2.82, "highest_NQR_line_MHz": 1.52}, "Al": {"Vzz_1e21_V_per_m2": -0.148, "asymmetry": 0.53, "isotope": "27Al", "quadrupole_coupling_size_MHz": 0.526, "highest_NQR_line_MHz": 0.15}, "P": {"Vzz_1e21_V_per_m2": 0.62, "asymmetry": 0.98}}}, "ground_state": {"method": "r²SCAN", "program": "dft", "energy_above_hull_meV_per_atom": 0, "magnetic_order": "none"}, "notes_on_the_results": {"notes": ["By Löwdin's projections, Cu's d orbitals hold 9.80 electrons, and dxy + dx²−y² − (dxz + dyz)/2 − dz² is −0.01, with z along the axis of Vzz. These counts move charge from anions to cations, so they compare only between sites with like neighbours, and to about 0.03 electron. A positive imbalance makes Vzz more positive, but uneven p orbitals, which aren't counted, often outweigh it.", "Where the asymmetry is near 1, Vzz's sign and axis say little."]}, "run_times": {"this_property": ["r²SCAN single point with electric field gradients (12 atoms, 200 k-points): 18 s on 4 vCPUs (Intel Xeon).", "r²SCAN single point (12 atoms, 200 k-points): 30 s on 4 vCPUs (Intel Xeon).", "Together these used 3.2 vCPU-minutes."]}}